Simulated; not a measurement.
{"formula": "PbSiF6", "space_group": "R-3m", "property": "refractive index and optical absorption", "method": {"name": "r²SCAN by independent particles, moved to HSE06's gap, without excitons, local fields, phonons or spin–orbit coupling", "program": "dft", "known_error": "In our tests on 54 crystals with direct gaps over 1.2 eV, it missed the refractive index measured below the gap by 3% on average, while Abbe numbers were about a quarter too high, and absorption near the edge was often only half the measured."}, "notes": ["The onsets share the error of HSE06's gap. In our tests on ten halides of Tl or Pb, HSE06 without spin–orbit coupling missed the measured gap by 0.3 eV on average, either way.", "In our tests on five halides of Tl or Pb, HSE06's gap with the coupling was 0.4 to 1.0 eV narrower than the measured one.", "Coordinates of k are in the reciprocal axes of the conventional cell.", "The remaining notes are on the crystal's structure and ground state.", "Without spin–orbit coupling, the gap in r²SCAN of a halide of Tl or Pb is typically about 10% too narrow.", "With spin–orbit coupling a gap in r²SCAN is usually too narrow, so it needn't be nearer the real one than the gap without."], "caution": "Some of these results are doubtful; see the notes after them.", "values": {"refractive_index_at_long_wavelengths": 1.61, "electronic_permittivity": 2.59, "refractive_index_at_589_nm": 1.62, "refractive_index_at_589_nm_by_polarisation": {"across c": 1.61, "along c": 1.65}, "birefringence_at_long_wavelengths": 0.034, "birefringence_at_589_nm": 0.035, "abbe_number": 62, "onset_of_direct_absorption_at_1_per_μm_eV": 7.93, "onset_above_band_gap_eV": 0.24, "onset_of_direct_absorption_at_10_per_μm_eV": 7.99, "direct_absorption_at_589_nm_per_μm": 0, "efficiency_of_an_ideal_solar_cell_0.5_μm_thick_by_direct_absorption_percent": 0.0}, "structure": {"cell": {"a": 7.047, "c": 6.727}, "sites": [["Pb", "3a", 0, 0, 0], ["Si", "3b", 0, 0, 0.5], ["F", "18h", 0.1119, 0.8881, 0.649]], "relaxed_in": "r²SCAN", "starting_structure": "a calculated one, made by putting other elements into a structure from the Materials Project or the Crystallography Open Database and relaxing it with the learned potential PET-OMat"}, "ground_state": {"method": "r²SCAN", "program": "dft", "energy_above_hull_meV_per_atom": 0, "magnetic_order": "none"}, "notes_on_the_results": {"notes": ["Every transition is moved up by 0.98 eV, which makes the least direct gap 7.93 eV, as in HSE06. The band gap in HSE06 is 7.69 eV, and without phonons nothing is absorbed between the two.", "The transition across r²SCAN's least direct gap, at the zone-boundary point k = (0.5, 0, 0.5), is allowed: its Kane energy 2|p|²/m is 4.44 eV, as a mean over polarisations (2.9 across c and 7.5 along c).", "Up to 15 eV, the mean ε₂, smoothed by 0.1 eV, has peaks of 4.8 at 8.7 eV, 4.9 at 9.3 eV, 0.80 at 13.0 eV and 0.97 at 14.6 eV.", "Spin–orbit coupling, which is left out, narrows the least direct gap by 0.80 eV, and may move the onsets by as much."]}, "run_times": {"this_property": ["HSE06 single point with band energies (8 atoms, 54 k-points, bands at 3 k-points): 8 s on 16 vCPUs (Intel Xeon).", "r²SCAN single point with independent-particle optics (8 atoms, 160 k-points, 56 bands, k·p interpolation between the k-points): 21 s on 4 vCPUs (Intel Xeon).", "r²SCAN single point with independent-particle optics (8 atoms, 160 k-points, 1 k-point for the optics, 18 empty bands): 5 s on 4 vCPUs (AMD EPYC).", "Together these used 3.9 vCPU-minutes."]}}